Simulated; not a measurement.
{"formula": "GdIn", "space_group": "Pmmm", "property": "relaxed structure and formation energy", "method": {"name": "r²SCAN", "program": "dft", "known_error": "On alloys and other crystals with few anions or none in our tests, it missed measured formation enthalpies by 0.05 eV per atom and volumes by 1.5% on average. Its competing phases and elements may have used one too. Put on one zero, their energies agreed within 0.13 meV per atom in nine of ten, but about one magnetic run in fifty ended in another state."}, "notes": ["A learned potential took the relaxation's first steps, and DFT finished it. No distortion of lower symmetry was looked for, except any that an order of spins or orbitals brings, so the crystal may be unstable against one.", "The hull is built from a list of measured and predicted phases of these elements, in the same method. Most of those were relaxed by a learned potential and then loosely by DFT, which in a few left the potential's cell as it was.", "The states at the Fermi level are averaged over about 0.1 eV.", "The formation energy is relative to ferromagnetic hcp Gd and tetragonal In.", "r²SCAN can choose the wrong magnetic order in a metal."], "structure": {"cell": {"a": 3.412, "b": 3.481, "c": 4.53}, "sites": [["Gd", "1a", 0, 0, 0], ["In", "1h", 0.5, 0.5, 0.5]], "relaxed_in": "r²SCAN", "before_relaxation": {"source": "a calculated one from the Materials Project", "space_group": "P4/mmm", "cell": {"a": 3.838, "c": 3.712}, "sites": [["Gd", "1a", 0, 0, 0], ["In", "1d", 0.5, 0.5, 0.5]]}}, "values": {"formation_energy_eV_per_atom": -0.613, "energy_above_hull_meV_per_atom": 0, "cohesive_energy_eV_per_atom": 3.82, "band_gap_eV": 0.0, "states_at_fermi_level_per_eV_per_atom": 0.56, "unenhanced_sommerfeld_coefficient_mJ_per_K2_per_mol_of_atoms": 1.32, "density_g_per_cm3": 8.4, "volume_Å3_per_atom": 26.91, "magnetic_order": "antiferromagnetic", "kind_of_order_is_decided_in_this_method": true, "net_moment_μB_per_formula_unit": 0.0, "dimensions_of_bonding": 3, "is_polar": false, "nearest_neighbours_Å": {"Gd–In": 3.33}, "neighbours": {"Gd": "8 In at 3.33 Å and 4 Gd (2 at 3.41 and 2 at 3.48 Å) [cuboctahedron]", "In": "8 Gd at 3.33 Å and 4 In (2 at 3.41 and 2 at 3.48 Å) [cuboctahedron]"}, "lowest_mixture_of_other_formulas": [{"formula": "Gd3In2", "space_group": "P4/mbm", "share_of_atoms": 0.556, "formation_energy_eV_per_atom": -0.525, "structure_is_by_analogy": true}, {"formula": "Gd3In5", "space_group": "Cmcm", "share_of_atoms": 0.444, "formation_energy_eV_per_atom": -0.593, "structure_is_by_analogy": true}], "energy_above_that_mixture_meV_per_atom": -58}, "measured": ["Measured on GdIn (P4/mmm): volume 26.70 Å³/atom (diffraction)."], "notes_on_the_results": {"notes": ["The crystal's structure is within 0.1 Å of space group P4/mmm.", "The crystal's relaxation began in space group P4/mmm with 2 atoms in the primitive cell, and didn't keep that symmetry.", "Another structure of this formula, one built by analogy with a form of GdGa, in space group Cmcm, lies 17 meV per atom above the crystal."]}, "run_times": {"relaxation_and_ground_state": ["The learned potential PET-OMat, first guess at the structure, which DFT may not use (2 atoms): 9 s on 4 vCPUs (Intel Xeon).", "r²SCAN single point, 15 runs (spin-polarised): from 8 s (2 atoms, 1,296 k-points, light settings) to 19 s (4 atoms, 648 k-points, light settings) on 4 vCPUs (AMD EPYC), summing to 2.7 min.", "r²SCAN single point (8 atoms, 400 k-points, spin-polarised, light settings): 12 s on 16 vCPUs (AMD EPYC).", "r²SCAN relaxation, 3 runs (spin-polarised): from 13 s (4 atoms, 384 k-points, 2 steps) to 24 s (4 atoms, 384 k-points, 10 steps) on 4 vCPUs (AMD EPYC), summing to 60 s.", "r²SCAN relaxation, 7 runs (spin-polarised): from 9 s (4 atoms, 336 k-points, 4 steps) to 59 s (4 atoms, 1,960 k-points, 6 steps) on 16 vCPUs (AMD EPYC), summing to 2.8 min.", "r²SCAN single point with band energies (4 atoms, 1,960 k-points, bands at 345 k-points, spin-polarised): 17 s on 16 vCPUs (AMD EPYC).", "Together these used 67 vCPU-minutes."]}}